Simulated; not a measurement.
{"formula": "KTbMo2O8", "space_group": "Pbcn", "property": "electric field gradients and quadrupole couplings", "method": {"name": "r²SCAN", "program": "our DFT code", "known_error": "In our tests on 74 crystals, 83 quadrupole couplings of various elements lay typically 10% from the measured ones, and within 25% four times in five, though small ones can be far off."}, "notes": ["The gradients are for atoms at rest. Vzz is the tensor's principal value of largest size. A coupling is the size of eQVzz/h, for the isotope's tabulated quadrupole moment Q (Stone, IAEA, INDC(NDS)-0833, 2021). A site's number counts its element's sites in the structure's order.", "Any hyperfine field from the 4f moments of Tb is left out.", "The remaining notes are on the crystal's structure and ground state.", "Tb is calculated as trivalent, with its 4f electrons held in the core, so their moment and levels are left out. Its PAW file is pslibrary's, regenerated with an added f projector that was set by agreement with VASP.", "Tb's filled 4f level can really lie above the anions' bands, and narrow the gap greatly.", "The gap in r²SCAN is usually too narrow, unless a real 4f level lies inside it."], "values": {"sites": {"K": {"Vzz_1e21_V_per_m2": 1.35, "asymmetry": 0.57, "Vzz_axis": "at 65° to its shortest bond (to O)", "isotope": "39K", "quadrupole_coupling_size_MHz": 1.97, "highest_NQR_line_MHz": 1.04}, "Tb": {"Vzz_1e21_V_per_m2": null}, "Mo": {"Vzz_1e21_V_per_m2": -8.66, "asymmetry": 0.39, "isotope": "95Mo", "quadrupole_coupling_size_MHz": 4.61, "highest_NQR_line_MHz": 1.34}, "O1": {"Vzz_1e21_V_per_m2": 0.76, "asymmetry": 0.76, "isotope": "17O", "quadrupole_coupling_size_MHz": 0.471, "highest_NQR_line_MHz": 0.13}, "O2": {"Vzz_1e21_V_per_m2": 2.49, "asymmetry": 0.8, "isotope": "17O", "quadrupole_coupling_size_MHz": 1.54, "highest_NQR_line_MHz": 0.422}, "O3": {"Vzz_1e21_V_per_m2": 3.01, "asymmetry": 0.58, "isotope": "17O", "quadrupole_coupling_size_MHz": 1.86, "highest_NQR_line_MHz": 0.528}, "O4": {"Vzz_1e21_V_per_m2": 3.22, "asymmetry": 0.64, "isotope": "17O", "quadrupole_coupling_size_MHz": 1.99, "highest_NQR_line_MHz": 0.56}}}, "structure": {"cell": {"a": 5.081, "b": 18.442, "c": 7.965}, "sites": [["K", "4c", 0, 0.227, 0.25], ["Tb", "4c", 0, 0.9953, 0.25], ["Mo", "8d", 0.02, 0.3986, 0.512], ["O", "8d", 0.1078, 0.3122, 0.9816], ["O", "8d", 0.2298, 0.4013, 0.3353], ["O", "8d", 0.24, 0.4065, 0.6862], ["O", "8d", 0.2497, 0.465, 0.0028]], "relaxed_in": "r²SCAN", "starting_structure": "a measured one from the Crystallography Open Database"}, "ground_state": {"method": "r²SCAN", "program": "our DFT code", "energy_above_hull_meV_per_atom": 0, "magnetic_order_without_4f_moments": "none"}, "notes_on_the_results": {"notes": ["In 10²¹ V/m², Vzz comes out as −11.1 (asymmetry 0.60) at Tb. That isn't given as a value, since the 4f electrons are frozen as a round shell, which leaves out their own gradient."]}, "run_times": {"this_property": ["Our DFT code, r²SCAN single point with electric field gradients (48 atoms, 48 k-points): 26 s on 16 vCPUs (AMD EPYC)."]}}